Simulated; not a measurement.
{"formula": "Sc2Ge", "space_group": "P4/nmm", "property": "orbital make-up of the electronic states", "method": {"name": "r²SCAN, with Löwdin's projections of the states", "program": "our DFT code", "known_error": "In our tests on 61 crystals, our DFT code and VASP agreed within 0.05 eV on a centre and 1 point on a share nine times in ten, but another choice of orbitals often changes a share by 10 to 60% of itself, and typically moves a centre by 0.1 eV, or by 0.3 for an early metal's d and 0.7 for a metal's p."}, "notes": ["Our DFT code projects the states on free atoms' orbitals, made orthogonal by Löwdin's method, and our own script averages over energy, so counts and shares are approximate.", "A shell's centre is the mean energy of the middle 80% of its filled states, over all its element's atoms, and its marks are the means around their 10% and 90% points. Its count includes its share of the bonds, so a formally empty shell has one too.", "Energies are from the Fermi level, and states are counted down to −17 eV. A shell may have gaps between its marks, so its centre is a mean and needn't be a level. Weight in a distant band can pull a mark far out, and the centre too.", "Densities of states are of both spins, and are converged to about 5%, except beside narrow peaks and in dips. Those at the Fermi level are averaged over about 0.1 eV, so beside a steep edge they take in its tail.", "The rest of the states lies in shells that aren't named, such as most elements' outer s, or in no orbital, as between the atoms. Most metals' empty p shells aren't projected on, so their neighbours' counts and shares take in part of that weight.", "The d shell of Sc is wide enough to take in part of the neighbours' states, so its weight in the filled states and at the Fermi level can be too high."], "caution": "The crystal's structure or ground state is in some doubt; see the notes after the results.", "values": {"filled_shells": {"Sc 3d": {"electrons_per_atom": 1.8, "centre_eV": -1.46, "lower_mark_eV": -4.7, "upper_mark_eV": -0.3}, "Ge 4s": {"electrons_per_atom": 1.4, "centre_eV": -8.52, "lower_mark_eV": -9.1, "upper_mark_eV": -6.9}, "Ge 4p": {"electrons_per_atom": 3.5, "centre_eV": -2.31, "lower_mark_eV": -3.8, "upper_mark_eV": -1.0}}, "states_at_the_fermi_level_per_eV_per_atom": 0.55, "mean_states_per_eV_per_atom_in_ranges_from_the_fermi_level": {"−1.5 to 0 eV": 0.66, "−0.3 to 0 eV": 0.52, "0 to 0.3 eV": 0.73, "0 to 1.5 eV": 0.86}, "shares_at_the_fermi_level_percent": {"Sc 3d": 86, "Ge 4p": 8, "the rest": 7}, "states_at_the_fermi_level_per_eV_per_atom_of_its_element": {"Sc 3d": 0.7, "Ge 4s": 0.003, "Ge 4p": 0.13}}, "structure": {"origin_choice": 2, "cell": {"a": 4.074, "c": 7.458}, "sites": [["Sc", "2a", 0.75, 0.25, 0], ["Sc", "2c", 0.25, 0.25, 0.352], ["Ge", "2c", 0.25, 0.25, 0.7267]], "relaxed_in": "r²SCAN", "starting_structure": "a calculated one from the Alexandria database"}, "ground_state": {"method": "r²SCAN", "program": "our DFT code", "energy_above_hull_meV_per_atom": 57, "magnetic_order": "ferromagnetic", "kind_of_order_is_decided_in_this_method": false}, "notes_on_the_results": {"notes": ["Within 1.5 eV of the Fermi level the density of states, per eV and atom and averaged over about 0.1 eV, is highest (1.53) at −0.60 eV. It stays above half of that from −0.72 to −0.38 eV. Within 1.5 eV of the Fermi level it is lowest (0.24) at −0.85 eV.", "The remaining notes are on the crystal's structure and ground state.", "The magnetic order is undecided, since the lowest states are too close to rank with confidence. DFT often gives a metal weak moments that the real one lacks, so this one's may not be real."]}, "run_times": {"this_property": ["Our DFT code, r²SCAN single point with density of states (6 atoms, 405 k-points, 2,304-point k-mesh for the density of states, spin-polarised): 17 s on 16 vCPUs (AMD EPYC)."]}}